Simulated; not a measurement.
{"formula": "Na2NiInF7", "space_group": "Pnma", "property": "phonon spectrum", "method": {"name": "harmonic phonons by finite displacements in r²SCAN+U", "program": "The DFT code for the forces and phonopy 4.13 for the interpolation, with our own scripts for the force constants and sums", "known_error": "In our tests of r²SCAN on magnetic insulators, mostly with a U, the highest optical frequency at Γ, without any longitudinal shift, was typically 1% from the measured one and at worst 35% (17 crystals), and the entropy, which lacks the spins' part, up to 22% too low (4)."}, "notes": ["The force constants are from frozen waves at 8 distinct wavevectors, on a superlattice that is at least 14 Å across.", "The LO–TO splitting is from Born charges and ε∞ found by perturbation theory with PBEsol+U, on the crystal as relaxed in PBEsol+U, with a U of 6.2 eV on Ni, so the longitudinal modes and the highest frequency are less sure than the rest.", "The optical frequencies at Γ are without the shift of the longitudinal modes.", "The sums over the modes are given whether or not the crystal survives to each temperature, and leave out anharmonicity, thermal expansion and the spins' part.", "An instability between the calculated wavevectors could be missed, as could a weak one to a uniform strain.", "The Debye temperature is that of a Debye spectrum with the same mean frequency, and can lie far from the usual one, which rests on the sound waves.", "The dispersion's lines are in the reciprocal axes of the conventional cell, and run from Γ up to the wave that doubles the primitive cell. A point with * is interpolated, which is least sure for the lowest branches, and can make a real mode imaginary. At ζ = 0 the longitudinal modes have their shift for that direction. Only the lowest and the highest modes are listed, and … stands for the rest.", "Wavevectors q are in the reciprocal axes of the conventional cell.", "The remaining notes are on the crystal's structure and ground state.", "In our tests on five chlorides and bromides, the gap in r²SCAN with a U was up to 1.5 eV too narrow. We have tested no fluoride, whose gap may be several eV too narrow.", "r²SCAN+U can choose the wrong magnetic order, or give one to a crystal that really has none."], "values": {"has_imaginary_modes": false, "highest_frequency_cm-1": 554, "optical_frequencies_at_gamma_cm-1": [24, 67, 72, 75, 76, 81, 87, 88, 97, 98, 98, 100, 102, 102, 102, 102, 104, 106, 114, 115, 122, 134, 135, 136, 136, 138, 140, 142, 143, 146, 147, 148, 162, 164, 168, 168, 168, 171, 171, 176, 176, 179, 181, 182, 185, 186, 187, 189, 190, 191, 192, 193, 194, 200, 200, 208, 215, 219, 219, 219, 220, 222, 223, 224, 225, 227, 231, 243, 244, 249, 250, 255, 258, 258, 262, 262, 262, 273, 277, 279, 279, 285, 292, 300, 302, 303, 305, 307, 313, 326, 328, 333, 336, 338, 345, 348, 349, 352, 362, 363, 371, 374, 377, 383, 384, 398, 411, 413, 413, 425, 426, 427, 430, 438, 453, 456, 459, 460, 469, 472, 474, 512, 512, 520, 529, 529, 534, 534, 544], "highest_longitudinal_frequency_at_gamma_cm-1": 548, "frequencies_at_zone_boundary_cm-1": {"q = (1/2, 0, 0)": [42, 42, 46, 46, 66, 66, 70, 70, 83, 83, 88, 88, 89, 89, 93, 93, 101, 101, 110, 110, 114, 114, 123, 123, 128, 128, 133, 133, 142, 142, 144, 144, 148, 148, 155, 155, 164, 164, 172, 172, 172, 172, 177, 177, 178, 178, 184, 184, 185, 185, 185, 185, 188, 188, 203, 203, 205, 205, 212, 212, 221, 221, 223, 223, 226, 226, 228, 228, 234, 234, 241, 241, 245, 245, 253, 253, 259, 259, 272, 272, 277, 277, 278, 278, 292, 292, 294, 294, 305, 305, 321, 321, 331, 331, 334, 334, 338, 338, 348, 348, 360, 360, 366, 366, 369, 369, 397, 397, 401, 401, 411, 411, 420, 420, 441, 441, 458, 458, 462, 462, 465, 465, 478, 478, 512, 512, 524, 524, 539, 539, 543, 543], "q = (0, 1/2, 1/2)": [45, 45, 53, 53, 69, 69, 83, 83, 84, 84, 88, 88, 92, 92, 98, 98, 109, 109, 109, 109, 113, 113, 119, 119, 122, 122, 134, 134, 146, 146, 146, 146, 153, 153, 156, 156, 157, 157, 166, 166, 177, 177, 181, 181, 186, 186, 189, 189, 190, 190, 196, 196, 201, 201, 202, 202, 204, 204, 213, 213, 219, 219, 223, 223, 223, 223, 227, 227, 227, 227, 238, 238, 248, 248, 249, 249, 256, 256, 261, 261, 272, 272, 274, 274, 284, 284, 288, 288, 310, 310, 314, 314, 317, 317, 344, 344, 349, 349, 356, 356, 356, 356, 364, 364, 377, 377, 385, 385, 402, 402, 402, 402, 423, 423, 430, 430, 457, 457, 466, 466, 468, 468, 484, 484, 506, 506, 518, 518, 542, 542, 554, 554], "q = (0, 1/2, 0)": [46, 46, 62, 62, 73, 73, 74, 74, 81, 81, 84, 84, 94, 94, 102, 102, 108, 108, 113, 113, 113, 113, 119, 119, 125, 125, 132, 132, 133, 133, 146, 146, 154, 154, 156, 156, 163, 163, 171, 171, 175, 175, 179, 179, 183, 183, 190, 190, 190, 190, 192, 192, 193, 193, 199, 199, 200, 200, 207, 207, 217, 217, 220, 220, 221, 221, 226, 226, 234, 234, 237, 237, 242, 242, 256, 256, 265, 265, 266, 266, 272, 272, 284, 284, 286, 286, 298, 298, 300, 300, 322, 322, 324, 324, 328, 328, 346, 346, 352, 352, 359, 359, 371, 371, 379, 379, 388, 388, 411, 411, 415, 415, 420, 420, 426, 426, 454, 454, 455, 455, 471, 471, 475, 475, 501, 501, 521, 521, 549, 549, 550, 550], "q = (0, 0, 1/2)": [50, 50, 56, 56, 66, 66, 79, 79, 83, 83, 85, 85, 88, 88, 100, 100, 102, 102, 106, 106, 118, 118, 118, 118, 125, 125, 133, 133, 139, 139, 144, 144, 154, 154, 160, 160, 170, 170, 171, 171, 172, 172, 174, 174, 183, 183, 184, 184, 189, 189, 192, 192, 198, 198, 198, 198, 207, 207, 208, 208, 217, 217, 219, 219, 225, 225, 228, 228, 243, 243, 244, 244, 252, 252, 255, 255, 257, 257, 259, 259, 268, 268, 276, 276, 289, 289, 296, 296, 300, 300, 310, 310, 328, 328, 338, 338, 344, 344, 351, 351, 361, 361, 366, 366, 373, 373, 389, 389, 403, 403, 403, 403, 421, 421, 440, 440, 456, 456, 462, 462, 466, 466, 494, 494, 512, 512, 528, 528, 532, 532, 540, 540], "q = (1/2, 0, 1/2)": [55, 55, 60, 60, 64, 64, 69, 69, 83, 83, 84, 84, 90, 90, 95, 95, 97, 97, 112, 112, 119, 119, 127, 127, 129, 129, 130, 130, 135, 135, 148, 148, 149, 149, 155, 155, 160, 160, 170, 170, 174, 174, 180, 180, 182, 182, 188, 188, 191, 191, 191, 191, 199, 199, 200, 200, 202, 202, 204, 204, 219, 219, 221, 221, 231, 231, 234, 234, 235, 235, 247, 247, 253, 253, 255, 255, 257, 257, 257, 257, 265, 265, 266, 266, 292, 292, 298, 298, 302, 302, 320, 320, 325, 325, 333, 333, 348, 348, 354, 354, 357, 357, 365, 365, 370, 370, 391, 391, 404, 404, 408, 408, 421, 421, 436, 436, 447, 447, 469, 469, 476, 476, 480, 480, 512, 512, 527, 527, 534, 534, 539, 539], "q = (1/2, 1/2, 1/2)": [61, 61, 61, 61, 73, 73, 73, 73, 88, 88, 88, 88, 92, 92, 92, 92, 102, 102, 102, 102, 114, 114, 114, 114, 132, 132, 132, 132, 143, 143, 143, 143, 156, 156, 156, 156, 165, 165, 165, 165, 179, 179, 179, 179, 189, 189, 189, 189, 194, 194, 194, 194, 200, 200, 200, 200, 210, 210, 210, 210, 216, 216, 216, 216, 224, 224, 224, 224, 238, 238, 238, 238, 247, 247, 247, 247, 260, 260, 260, 260, 269, 269, 269, 269, 290, 290, 290, 290, 308, 308, 308, 308, 331, 331, 331, 331, 353, 353, 353, 353, 364, 364, 364, 364, 380, 380, 380, 380, 402, 402, 402, 402, 424, 424, 424, 424, 464, 464, 464, 464, 475, 475, 475, 475, 511, 511, 511, 511, 549, 549, 549, 549], "q = (1/2, 1/2, 0)": [68, 68, 68, 68, 70, 70, 70, 70, 80, 80, 80, 80, 85, 85, 85, 85, 109, 109, 109, 109, 123, 123, 123, 123, 133, 133, 133, 133, 137, 137, 137, 137, 155, 155, 155, 155, 170, 170, 170, 170, 175, 175, 175, 175, 184, 184, 184, 184, 192, 192, 192, 192, 196, 196, 196, 196, 207, 207, 207, 207, 216, 216, 216, 216, 226, 226, 226, 226, 238, 238, 238, 238, 248, 248, 248, 248, 261, 261, 261, 261, 274, 274, 274, 274, 293, 293, 293, 293, 315, 315, 315, 315, 326, 326, 326, 326, 345, 345, 345, 345, 370, 370, 370, 370, 382, 382, 382, 382, 413, 413, 413, 413, 420, 420, 420, 420, 461, 461, 461, 461, 471, 471, 471, 471, 509, 509, 509, 509, 550, 550, 550, 550]}, "dispersion_cm-1": {"(ζ, 0, 0)": {"ζ = 0": [0, 0, 0, 24, 67, 72, 75, 79, 81, 87, 88, 98, 98, 98, 100, 102, 102, 102, "…", 529, 534, 534, 544, 548], "ζ = 1/4*": [23, 24, 32, 45, 66, 71, 72, 72, 76, 84, 89, 89, 93, 95, 98, "…", 527, 536, 538, 543, 547], "ζ = 1/2": [42, 42, 47, 47, 66, 66, 70, 70, 83, 83, 88, 88, 89, 89, 93, 93, 101, 101, 110, 110, 114, 114, 123, 123, 128, 128, 133, 133, 142, 142, "…", 478, 478, 512, 512, 524, 524, 539, 539, 543, 543]}, "(0, ζ, 0)": {"ζ = 0": [0, 0, 0, 24, 67, 72, 75, 76, 81, 87, 88, 97, 98, 100, 100, 102, 102, 102, "…", 529, 534, 534, 539, 544], "ζ = 1/4*": [32, 34, 34, 57, 67, 70, 75, 76, 81, 82, 89, 94, 94, 98, 99, "…", 518, 526, 544, 545, 545, 547], "ζ = 1/2": [46, 46, 62, 62, 73, 73, 74, 74, 81, 81, 84, 84, 94, 94, 102, 102, 108, 108, 113, 113, 113, 113, 119, 119, 125, 125, 132, 132, 133, 133, "…", 475, 475, 501, 501, 521, 521, 549, 549, 550, 550]}, "(0, 0, ζ)": {"ζ = 0": [0, 0, 0, 24, 67, 72, 76, 81, 87, 88, 89, 97, 98, 98, 100, 102, 102, 102, "…", 529, 534, 534, 538, 544], "ζ = 1/4*": [32, 33, 45, 53, 65, 66, 68, 79, 84, 86, 89, 90, 90, 95, 98, "…", 530, 532, 536, 536, 543], "ζ = 1/2": [50, 50, 56, 56, 66, 66, 79, 79, 83, 83, 85, 85, 88, 88, 100, 100, 102, 102, 106, 106, 117, 117, 118, 118, 125, 125, 133, 133, 139, 139, "…", 494, 494, 512, 512, 528, 528, 532, 532, 540, 540]}}, "density_of_states": {"bin_width_cm-1": 40, "percent_of_modes": [0, 6, 11, 10, 14, 12, 10, 6, 7, 6, 6, 5, 3, 4]}, "mean_frequency_cm-1": 254, "mean_frequency_by_element_cm-1": {"Na": 177, "Ni": 248, "In": 179, "F": 288}, "debye_temperature_of_the_mean_frequency_K": 488, "widest_gap_cm-1": 0, "zero_point_energy_meV_per_atom": 47.3, "vibrational_free_energy_meV_per_atom": {"50 K": 47, "100 K": 45, "200 K": 32, "298 K": 10, "600 K": -98, "1000 K": -298}, "vibrational_entropy_J_per_K_mol_atoms": {"50 K": 2.0, "100 K": 7.1, "200 K": 17.5, "298 K": 25.6, "600 K": 41.7, "1000 K": 54.1}, "isochoric_heat_capacity_J_per_K_mol_atoms": {"50 K": 4.3, "100 K": 11.0, "200 K": 18.6, "298 K": 21.6, "600 K": 24.0, "1000 K": 24.6}, "isochoric_specific_heat_at_298_K_J_per_g_K": 0.673, "mean_on_site_force_constant_N_per_m": {"Na": 49, "Ni": 263, "In": 320, "F": 113}, "rms_displacement_along_one_axis_at_298_K_Å": {"Na": 0.139, "Ni": 0.079, "In": 0.081, "F": 0.119}, "rms_displacement_along_one_axis_at_0_K_Å": {"Na": 0.071, "Ni": 0.04, "In": 0.035, "F": 0.065}, "rms_displacement_by_axis_at_298_K_Å": {"Na": {"a": 0.128, "b": 0.118, "c": 0.165}, "Ni": {"a": 0.075, "b": 0.075, "c": 0.087}, "In": {"a": 0.081, "b": 0.081, "c": 0.083}, "F": {"a": 0.117, "b": 0.112, "c": 0.128}}}, "structure": {"cell": {"a": 10.249, "b": 7.311, "c": 7.458}, "sites": [["Na", "4a", 0, 0, 0], ["Na", "4c", 0.232, 0.25, 0.2542], ["Ni", "4b", 0, 0, 0.5], ["In", "4c", 0.2279, 0.25, 0.7271], ["F", "4c", 0.0742, 0.25, 0.4894], ["F", "4c", 0.1387, 0.25, 0.9781], ["F", "4c", 0.3472, 0.25, 0.5055], ["F", "8d", 0.1325, 0.5528, 0.3119], ["F", "8d", 0.128, 0.509, 0.7022]], "relaxed_in": "r²SCAN+U (U = 2.4 eV on Ni)", "starting_structure": "a calculated one from the Materials Project"}, "ground_state": {"method": "r²SCAN+U", "program": "dft", "energy_above_hull_meV_per_atom": 0, "magnetic_order": "antiferromagnetic"}, "notes_on_the_results": {"notes": ["The zone's boundary is listed only where a wave doubles the cell. The softest mode there has 44% of its kinetic energy on F, 36% on In and 14% on Na, and moves the atoms mostly along c.", "The spectrum has no gap wider than 6 cm⁻¹.", "The forces are those of its calculated antiferromagnetic order at 0 K."]}, "run_times": {"this_property": ["r²SCAN+U single point, 170 runs (spin-polarised): from 42 s (44 atoms, 32 k-points) to 5.7 min (88 atoms, 16 k-points) on 16 vCPUs, summing to 7.5 h.", "PBEsol+U single point, 2 runs (44 atoms, spin-polarised): 27 s (72 k-points) and 29 s (24 k-points) on 16 vCPUs.", "PBEsol+U relaxation (44 atoms, 24 k-points, spin-polarised, 5 steps): 19 s on 16 vCPUs (AMD EPYC).", "PBEsol+U single point with band energies, 2 runs (44 atoms, 72 k-points, spin-polarised): 57 s (bands at 5 k-points) and 84 s (bands at 56 k-points) on 16 vCPUs (Intel Xeon).", "PBEsol+U DFPT permittivity and Born charges with their ground state (44 atoms, 3×3×3 k-mesh, further k-points of its own for the field's response, spin-polarised): 5.4 min on 16 vCPUs (Intel Xeon).", "phonopy, phonon spectrum and thermal properties from given force constants (44 atoms): 9 s on 4 vCPUs (AMD EPYC).", "phonopy, phonon density of states from given force constants (44 atoms): 4 s on 4 vCPUs (AMD EPYC).", "phonopy, phonon dispersion from given force constants (44 atoms): 2 s on 4 vCPUs (AMD EPYC).", "Together these used 122 vCPU-hours."]}}